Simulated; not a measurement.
{"formula": "CuAlTe2", "space_group": "I-42d", "property": "an insulator's optical gap, which is its quasiparticle gap less the exciton's binding", "method": {"name": "G₀W₀ with the Wannier–Mott model, starting from the crystal as relaxed in r²SCAN+rVV10", "program": "dft", "as_run": ["Optical gap by G₀W₀, with the Wannier–Mott model in place of the Bethe–Salpeter equation, in the DFT code, from r²SCAN's states on its structure from r²SCAN+rVV10. Spin–orbit coupling, phonons and the ions' screening are left out."], "by_quantity": ["optical gap: G₀W₀ and the Wannier–Mott model, for the lowest exciton, which may be dark or indirect; with the binding by the Wannier–Mott model"], "in_general": "The lowest singlet exciton's binding energy is taken off G₀W₀'s gap from r²SCAN. Spin–orbit coupling, phonons and the ions' screening are left out. The result missed 45 measured optical gaps above 3 eV by 0.4 eV on average, against HSE06's 0.8. It averaged 0.3 eV too low above 5 eV. Those tests extrapolated the basis, where this calculation takes the DFT code's correction for it, and their errors needn't hold where compact d or f levels form a band edge. The DFT code calculates the quasiparticle levels and solves the equation. Our own scripts extrapolate both in k-points, apply the DFT code's correction for the incomplete basis, subtract the binding from the gap, and use the Wannier–Mott formula for an exciton that is too wide.", "caveats": ["No parameter was fitted to measurement, but r²SCAN is G₀W₀'s usual start here because it came nearest to measured gaps in tests, which may have included this crystal."]}, "notes": ["Optical gap by G₀W₀, with the Wannier–Mott model in place of the Bethe–Salpeter equation, in the DFT code, from r²SCAN's states on its structure from r²SCAN+rVV10. Spin–orbit coupling, phonons and the ions' screening are left out."], "caution": "Some of these results are doubtful; see the notes after them.", "values": {"optical_gap_by_G₀W₀_and_the_Wannier–Mott_model_in_eV": "2.37 (with the binding by the Wannier–Mott model)", "energy_of_the_lowest_direct_exciton_by_G₀W₀_and_the_Wannier–Mott_model_in_eV": 2.37, "excess_of_the_least_direct_gap_over_the_band_gap_by_G₀W₀_before_the_exciton_in_eV": 0, "binding_energy_of_the_exciton_that_the_optical_gap_counts_in_eV": "0.02 (by the Wannier–Mott model)", "band_gap_by_G₀W₀_before_the_exciton_in_eV": 2.39, "is_found_to_have_a_dark_or_weak_lowest_exciton_with_no_bright_line_within_0.4_eV_(counted_as_no_if_its_brightness_isn't_calculated)": false}, "structure": {"cell": {"a": 6.014, "c": 11.955}, "sites": [["Cu", "4a", 0, 0, 0], ["Al", "4b", 0, 0, 0.5], ["Te", "8d", 0.2408, 0.25, 0.125]], "relaxed_in": "r²SCAN+rVV10", "starting_structure": "a calculated one from the Materials Project"}, "notes_on_the_results": {"notes": ["Band gap by G₀W₀: 2.39 eV, direct, at Γ.", "The bands' curvature at r²SCAN's least direct gap suggests an exciton with a radius of 46 Å, too wide for the equation's k-meshes, so the equation wasn't tried. The Wannier–Mott model stands in, with r²SCAN's masses and an electronic permittivity of 8.58 by perturbation theory. It gives a binding energy of 0.02 eV. The exciton's brightness isn't calculated.", "Optical gap: 2.37 eV, with a numerical error of about 0.25 eV. That error's share from the basis isn't measured for this crystal, but is taken as 40% of G₀W₀'s correction for it, and at least 0.25 eV.", "The compact d levels of Cu converge very slowly with the basis in GW, so where they form a band edge, the gap rests on the DFT code's correction for that basis, and may be off by a few tenths of an eV. Spin–orbit coupling narrows r²SCAN's gap by 0.15 eV, which isn't included."], "on_the_method": {"caveats": ["The bands' curvature at r²SCAN's least direct gap suggests an exciton with a radius of 46 Å, too wide for the equation's k-meshes, so the equation wasn't tried. The Wannier–Mott model stands in, with r²SCAN's masses and an electronic permittivity of 8.58 by perturbation theory. It gives a binding energy of 0.02 eV.", "The compact d levels of Cu converge very slowly with the basis in GW, so where they form a band edge, the gap rests on the DFT code's correction for that basis, and may be off by a few tenths of an eV."], "uncertainty_of_the_calculation": {"optical gap": "0.25 eV"}}}, "run_times": {"this_calculation": ["G₀W₀@r²SCAN quasiparticle energies with their ground state, 2 runs (8 atoms, 545 bands, 100 eV screening cutoff): 25 s (16 k-points) and 51 s (32 k-points) on 4 vCPUs (AMD EPYC).", "G₀W₀@r²SCAN quasiparticle energies with their ground state (8 atoms, 108 k-points, 545 bands, 100 eV screening cutoff): 4.6 min on 16 vCPUs (Intel Xeon).", "r²SCAN+rVV10 single point with band energies, 2 runs (8 atoms, 75 k-points): 7 s (bands at 17 k-points) and 8 s (bands at 6 k-points) on 4 vCPUs (AMD EPYC).", "G₀W₀@r²SCAN quasiparticle energies without the basis correction, with their ground state (8 atoms, 108 k-points, 545 bands, 100 eV screening cutoff): 61 s on 16 vCPUs (Intel Xeon).", "G₀W₀@r²SCAN quasiparticle energies with the basis correction, with their ground state (8 atoms, 108 k-points, 340 bands, 100 eV screening cutoff): 56 s on 16 vCPUs (Intel Xeon).", "r²SCAN single point, 2 runs (8 atoms): 8 s (75 k-points) and 12 s (200 k-points) on 4 vCPUs (AMD EPYC).", "r²SCAN single point with band energies, 3 runs (8 atoms): from 7 s (75 k-points, bands at 27 k-points) to 24 s (200 k-points, bands at 53 k-points) on 4 vCPUs (AMD EPYC), summing to 41 s.", "r²SCAN DFPT permittivity and Born charges with their ground state (8 atoms, 5×5×5 k-mesh, 6×6×6 k-mesh for the field's response in a reduced basis, 10×10×10 k-mesh for the sum of the electric susceptibility): 2.4 min on 16 vCPUs (Intel Xeon).", "r²SCAN+SOC single point with band energies (8 atoms, 75 k-points, with a search for the band edges over many further k-points): 13 s on 16 vCPUs (AMD EPYC).", "Together these used 2.6 vCPU-hours."]}}